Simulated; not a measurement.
{"formula": "Li3OBr", "space_group": "Pm-3m", "property": "band gap under pressure", "method": {"name": "r²SCAN, from cells of slightly less and more volume with the shape and atoms relaxed, at 0 K", "program": "dft", "known_error": "In our tests of r²SCAN on nine mostly stiff crystals without moments, the gap's dE/d ln V was on average 1.0 eV from the measured one and its dE/dP 7 meV per GPa, though a soft crystal's error per GPa can be many times that."}, "notes": ["The remaining notes are on the crystal's structure and ground state.", "The gap in r²SCAN is typically 20 to 30% too narrow, by our tests."], "values": {"gap_slope_with_pressure_meV_per_GPa": 23.2, "gap_slope_with_log_volume_eV": -1.24, "least_direct_gap_slope_with_log_volume_eV": -1.24, "hydrostatic_bulk_modulus_GPa": 53.3}, "structure": {"cell": {"a": 3.953}, "sites": [["Li", "3c", 0, 0.5, 0.5], ["O", "1b", 0.5, 0.5, 0.5], ["Br", "1a", 0, 0, 0]], "relaxed_in": "r²SCAN", "starting_structure": "a calculated one from the Materials Project"}, "ground_state": {"method": "r²SCAN", "program": "dft", "energy_above_hull_meV_per_atom": 40, "band_gap_eV": 5.17, "magnetic_order": "none"}, "notes_on_the_results": {"notes": ["With 2% less and more volume (steps of 0.02 in ln V), and the shape and atoms relaxed, the pressure changes by +1.11 and −1.02 GPa, which is a bulk modulus of 53.3 GPa.", "The r²SCAN gap changes by +25 meV when squeezed and by −25 meV when stretched, so dE/d ln V is −1.24 eV and dE/dP is 23.2 meV per GPa.", "The gap stays direct, so the least direct gap has nearly the same slope."]}, "run_times": {"this_property": ["r²SCAN relaxation in a fixed cell, 3 runs (5 atoms, 686 k-points, 1 step): 4 s each on 4 vCPUs (AMD EPYC), summing to 12 s.", "r²SCAN single point with band energies, 3 runs (5 atoms, 128 k-points): from 5 s (bands at 29 k-points) to 6 s (bands at 37 k-points) on 4 vCPUs (AMD EPYC), summing to 17 s.", "Together these used 1.9 vCPU-minutes."]}}